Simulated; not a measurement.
{"formula": "NaEuHfNbO6", "space_group": "F-43m", "property": "magnetic ground state among collinear orders", "method": {"name": "r²SCAN", "program": "dft", "known_error": "On compounds whose moments are Eu's in our tests, it told rightly whether a magnet has a net moment or is an antiferromagnet in 40 of 65, gave a net moment to 25 of the 51 antiferromagnets, and gave moments to all 6 that have no magnetic order. Its competing phases and elements may have used any of our builds. Put on one zero, their energies agreed within 0.13 meV per atom in nine of ten, but about one magnetic run in fifty ended in another state."}, "notes": ["The moments are spins alone, and a site's is that within a sphere whose radius is about 0.4 of its atom's shortest bond.", "The values with spin–orbit coupling rest on a further run, with no atom moved and the spins started along c. All the others leave it out.", "r²SCAN can make the volume of a compound of divalent Eu 5% too small.", "r²SCAN puts europium's filled 4f states too high, so the real gap may be much wider than r²SCAN's."], "caution": "Some of these results are doubtful; see the notes after them.", "structure": {"cell": {"a": 8.07}, "sites": [["Na", "4a", 0, 0, 0], ["Eu", "4b", 0.5, 0.5, 0.5], ["Hf", "4c", 0.25, 0.25, 0.25], ["Nb", "4d", 0.75, 0.75, 0.75], ["O", "24g", 0.5048, 0.25, 0.25]], "relaxed_in": "r²SCAN", "starting_structure": "a calculated one from the Materials Project"}, "values": {"magnetic_order": "ferromagnetic", "kind_of_order_is_decided_in_this_method": false, "net_moment_μB_per_formula_unit": 7.0, "magnetisation_T": 0.62, "site_moments_μB": {"Eu": 6.8, "Nb": 0.04}, "with_spin_orbit": {"sizes_of_spin_moments_μB": {"Eu": 6.76}, "net_spin_moment_μB_per_formula_unit": 6.97}, "without_it_on_the_same_k_points": {"sizes_of_spin_moments_μB": {"Eu": 6.8}, "net_spin_moment_μB_per_formula_unit": 7.0}, "list_of_orders": [{"order": "parallel spins", "energy_meV_per_magnetic_atom": 0}, {"order": "spins opposed in half of the Eu–Eu pairs at 5.71 Å", "energy_meV_per_magnetic_atom": 2.1}, {"order": "spins opposed in 2/3 of the Eu–Eu pairs at 5.71 Å", "energy_meV_per_magnetic_atom": 4.3}]}, "ground_state": {"method": "r²SCAN", "program": "dft", "energy_above_hull_meV_per_atom": 29}, "notes_on_the_results": {"notes": ["By their coarse meshes of k-points, the list's energies can be several meV off.", "The magnetic order is undecided, since the lowest states are too close to rank with confidence. One of them has opposed spins and no net moment, and the values are for another. The pairs that O bridges at over 140° are Eu–O–Eu at 5.71 Å (178°).", "This is the lowest state found from 16 collinear starts. The list's distances and energies, per Eu, are from rougher runs with fewer k-points, on the structure relaxed from parallel spins. With the full k-points, and relaxed only where that promised a gain, the best other state lies 2.3 meV per Eu higher."]}}